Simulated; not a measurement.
{"formula": "La2Zr2O5S2", "space_group": "I4/mmm", "property": "Bader charges", "method": {"name": "r²SCAN, with Bader's analysis of the density", "program": "our DFT code", "known_error": "In our tests on over 100 crystals, our DFT code's and VASP's mean charges of an element differed by 0.01 e in the median, and by about 0.3 e at most, in perchlorates, where our DFT code's match a calculation with all the electrons."}, "notes": ["Sites are numbered by element in the order of the structure's list, and are given only where an element's atoms differ by 0.05 e or more.", "A Bader charge is not an oxidation state: in a salt it's usually smaller, and in an alloy it also counts how the atoms share the space.", "Our own script averages the atoms' charges, and gives any maximum of the density on a bond between two like atoms of a non-metal or metalloid to those atoms.", "The remaining notes are on the crystal's structure and ground state.", "The gap in r²SCAN is typically 20 to 30% too narrow, by our tests."], "values": {"mean_charges_e": {"La": 2.04, "Zr": 2.64, "O": -1.35, "S": -1.3}, "charges_of_unlike_sites_e": {"O1": -1.28, "O2": -1.37}, "mean_basin_volumes_Å3": {"La": 18.4, "Zr": 11.1, "O": 16.5, "S": 25.7}}, "structure": {"cell": {"a": 4.043, "c": 24.228}, "sites": [["La", "4e", 0, 0, 0.3293], ["Zr", "4e", 0, 0, 0.0806], ["O", "2a", 0, 0, 0], ["O", "8g", 0, 0.5, 0.1031], ["S", "4e", 0, 0, 0.2044]], "relaxed_in": "r²SCAN", "starting_structure": "a calculated one from the Alexandria database"}, "ground_state": {"method": "r²SCAN", "program": "our DFT code", "energy_above_hull_meV_per_atom": 0, "magnetic_order": "none"}, "notes_on_the_results": {"notes": ["The basins leave out 3% of the cell, where the density is under 0.001 electrons per bohr³."]}, "run_times": {"this_property": ["Our DFT code, r²SCAN single point with Bader charges (11 atoms, 243 k-points): 13 s on 4 vCPUs (AMD EPYC)."]}}